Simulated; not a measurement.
{"formula": "Sr4TiRuO8", "space_group": "Cmmm", "property": "infrared spectrum", "method": {"name": "PBEsol+U (U = 3.5 eV on Ru), from the harmonic vibrations at Γ and the Born charges", "program": "dft", "known_error": "In our tests of r²SCAN on 200 measured infrared and Raman lines of 41 crystals, half of the frequencies were within 1.6% and nine in ten within 7%, soft ones worst, but no intensity was compared with a measurement; none of those tests was on a magnet or was in PBEsol+U."}, "notes": ["By symmetry, the optical modes are 6Ag + 5B1g + 2B2g + 5B3g, seen in Raman spectra alone; 7B1u + 6B2u + 7B3u, seen in infrared spectra alone; and Au, seen in neither.", "Only a few kinds of bond are examined in naming a mode's motion, so it may also stretch others.", "The lines are at their harmonic, transverse frequencies. Stability away from Γ wasn't calculated. Intensities are areas, averaged over directions and for a mole of the formula as it's written. A relative one has the largest as 100, and is null where symmetry forbids the line. Brackets give the direction of the field that is absorbed. Only the main shares of the kinetic energy are given.", "The remaining notes are on the crystal's structure and ground state.", "r²SCAN can choose the wrong magnetic order, or give one to a crystal that really has none."], "caution": "Some of these results are doubtful; see the notes after them.", "values": {"infrared_active_lines": 20, "strongest_line_cm-1": 371, "its_intensity_km_per_mol": 3046, "total_intensity_km_per_mol": 17795, "highest_polar_longitudinal_frequency_cm-1": 747, "lines": [{"frequency_cm-1": 54, "symmetry": "B3g", "relative_intensity": null, "raman_active": true, "kinetic_energy": "O 66%, Sr 34%"}, {"frequency_cm-1": 86, "symmetry": "B1g", "relative_intensity": null, "raman_active": true, "kinetic_energy": "Sr 60%, O 40%"}, {"frequency_cm-1": 101, "symmetry": "B3u (∥ a)", "relative_intensity": 9, "raman_active": false, "kinetic_energy": "Sr 89%"}, {"frequency_cm-1": 108, "symmetry": "B1g", "relative_intensity": null, "raman_active": true, "kinetic_energy": "Sr 99%"}, {"frequency_cm-1": 108, "symmetry": "B3g", "relative_intensity": null, "raman_active": true, "kinetic_energy": "Sr 99%"}, {"frequency_cm-1": 109, "symmetry": "B1u (∥ c)", "relative_intensity": 19, "raman_active": false, "kinetic_energy": "Sr 76%, O 21%"}, {"frequency_cm-1": 134, "symmetry": "B2g", "relative_intensity": null, "raman_active": true, "kinetic_energy": "O 100%"}, {"frequency_cm-1": 136, "symmetry": "B3u (∥ a)", "relative_intensity": 30, "raman_active": false, "kinetic_energy": "Sr 44%, O 40%"}, {"frequency_cm-1": 137, "symmetry": "B2u (∥ b)", "relative_intensity": 0, "raman_active": false, "kinetic_energy": "Sr 92%"}, {"frequency_cm-1": 141, "symmetry": "B1u (∥ c)", "relative_intensity": 21, "raman_active": false, "kinetic_energy": "Sr 54%, O 30%"}, {"frequency_cm-1": 142, "symmetry": "B3g", "relative_intensity": null, "raman_active": true, "kinetic_energy": "Sr 66%, O 34%"}, {"frequency_cm-1": 171, "symmetry": "Ag", "relative_intensity": null, "raman_active": true, "kinetic_energy": "Sr 100%"}, {"frequency_cm-1": 192, "symmetry": "B2u (∥ b)", "relative_intensity": 16, "raman_active": false, "kinetic_energy": "Sr 42%, Ru 38%, O 18%"}, {"frequency_cm-1": 200, "symmetry": "B1g", "relative_intensity": null, "raman_active": true, "kinetic_energy": "O 60%, Sr 40%"}, {"frequency_cm-1": 203, "symmetry": "B3u (∥ a)", "relative_intensity": 2, "raman_active": false, "kinetic_energy": "O 74%, Ru 22%"}, {"frequency_cm-1": 204, "symmetry": "Ag", "relative_intensity": null, "raman_active": true, "kinetic_energy": "Sr 100%"}, {"frequency_cm-1": 225, "symmetry": "B1u (∥ c)", "relative_intensity": 11, "raman_active": false, "kinetic_energy": "O 64%, Ru 26%"}, {"frequency_cm-1": 232, "symmetry": "B1g", "relative_intensity": null, "raman_active": true, "kinetic_energy": "O 99%"}, {"frequency_cm-1": 233, "symmetry": "B3g", "relative_intensity": null, "raman_active": true, "kinetic_energy": "O 99%"}, {"frequency_cm-1": 243, "symmetry": "B3u (∥ a)", "relative_intensity": 20, "raman_active": false, "kinetic_energy": "O 71%, Ti 23%"}, {"frequency_cm-1": 261, "symmetry": "B2u (∥ b)", "relative_intensity": 0, "raman_active": false, "kinetic_energy": "Ti 53%, O 19%, Ru 19%"}, {"frequency_cm-1": 267, "symmetry": "B1u (∥ c)", "relative_intensity": 11, "raman_active": false, "kinetic_energy": "O 71%, Ti 27%"}, {"frequency_cm-1": 306, "symmetry": "Au", "relative_intensity": null, "raman_active": false, "kinetic_energy": "O 100%"}, {"frequency_cm-1": 357, "symmetry": "B1u (∥ c)", "relative_intensity": 47, "raman_active": false, "kinetic_energy": "O 77%"}, {"frequency_cm-1": 360, "symmetry": "B3u (∥ a)", "relative_intensity": 47, "raman_active": false, "kinetic_energy": "O 76%"}, {"frequency_cm-1": 366, "symmetry": "B3g", "relative_intensity": null, "raman_active": true, "kinetic_energy": "O 100%"}, {"frequency_cm-1": 371, "symmetry": "B2u (∥ b)", "relative_intensity": 100, "raman_active": false, "kinetic_energy": "O 57%, Ti 34%", "motion": "stretches Ti–O"}, {"frequency_cm-1": 375, "symmetry": "B1g", "relative_intensity": null, "raman_active": true, "kinetic_energy": "O 99%"}, {"frequency_cm-1": 391, "symmetry": "B3u (∥ a)", "relative_intensity": 10, "raman_active": false, "kinetic_energy": "Ti 48%, Ru 29%, O 20%"}, {"frequency_cm-1": 396, "symmetry": "B1u (∥ c)", "relative_intensity": 10, "raman_active": false, "kinetic_energy": "Ti 44%, O 25%, Ru 25%"}, {"frequency_cm-1": 412, "symmetry": "Ag", "relative_intensity": null, "raman_active": true, "kinetic_energy": "O 100%"}, {"frequency_cm-1": 458, "symmetry": "B2u (∥ b)", "relative_intensity": 8, "raman_active": false, "kinetic_energy": "O 97%"}, {"frequency_cm-1": 493, "symmetry": "Ag", "relative_intensity": null, "raman_active": true, "kinetic_energy": "O 100%", "motion": "stretches Ti–O"}, {"frequency_cm-1": 504, "symmetry": "B2u (∥ b)", "relative_intensity": 44, "raman_active": false, "kinetic_energy": "O 87%", "motion": "stretches Ru–O"}, {"frequency_cm-1": 590, "symmetry": "B3u (∥ a)", "relative_intensity": 90, "raman_active": false, "kinetic_energy": "O 91%", "motion": "stretches Ru–O and Ti–O"}, {"frequency_cm-1": 593, "symmetry": "B1u (∥ c)", "relative_intensity": 89, "raman_active": false, "kinetic_energy": "O 91%", "motion": "stretches Ru–O and Ti–O"}, {"frequency_cm-1": 594, "symmetry": "Ag", "relative_intensity": null, "raman_active": true, "kinetic_energy": "O 100%", "motion": "stretches Ru–O"}, {"frequency_cm-1": 698, "symmetry": "B2g", "relative_intensity": null, "raman_active": true, "kinetic_energy": "O 100%", "motion": "stretches Ru–O and Ti–O"}, {"frequency_cm-1": 807, "symmetry": "Ag", "relative_intensity": null, "raman_active": true, "kinetic_energy": "O 100%", "motion": "stretches Ru–O and Ti–O"}]}, "structure": {"cell": {"a": 5.558, "b": 12.453, "c": 5.553}, "sites": [["Sr", "4i", 0, 0.3568, 0], ["Sr", "4j", 0, 0.1423, 0.5], ["Ti", "2a", 0, 0, 0], ["Ru", "2c", 0.5, 0, 0.5], ["O", "4i", 0, 0.1596, 0], ["O", "4j", 0, 0.3414, 0.5], ["O", "8o", 0.2461, 0, 0.2472]], "relaxed_in": "r²SCAN", "starting_structure": "a calculated one, made by putting other elements into a structure from the Materials Project or the Crystallography Open Database and relaxing it with the learned potential PET-OMat"}, "ground_state": {"method": "r²SCAN", "program": "dft", "energy_above_hull_meV_per_atom": 0, "magnetic_order": "antiferromagnetic"}, "notes_on_the_results": {"notes": ["In r²SCAN the gap is under 0.3 eV, so the crystal was relaxed again in PBEsol+U, with a U of 3.5 eV on Ru. These results are for that crystal, and the structure that is given is the one from which it began. The new cell is 1.6% smaller, and its gap on the k-mesh is 0.86 eV.", "The second strongest line, at 590 cm⁻¹, is 90% as strong as the strongest, so a small error could make them change places.", "The Born charges, as means over directions and each element's atoms, are 2.53 for Sr, 6.79 for Ti, 4.47 for Ru and −2.68 for O. A line's dipole needn't follow from the mean Born charges, since their principal values run from 5.06 to 7.70 for Ti and from −5.30 to −1.37 for O.", "The remaining notes are on the crystal's structure and ground state.", "Without a U, the gap in r²SCAN of a compound with moments on an open d shell can be several times too narrow.", "The ground state leaves out spin–orbit coupling, which is strong on Ru, and can change or remove the moments, and with them the order and any gap."]}, "run_times": {"this_property": ["r²SCAN+U single point (28 atoms, 24 k-points, spin-polarised): 41 s on 4 vCPUs (Intel Xeon).", "r²SCAN+U single point, 2 runs (28 atoms, spin-polarised): 42 s (100 k-points) and 44 s (128 k-points) on 16 vCPUs (Intel Xeon).", "r²SCAN+U relaxation (28 atoms, 60 k-points, spin-polarised, 4 steps): 35 s on 16 vCPUs (Intel Xeon).", "PBEsol+U single point, 2 runs (28 atoms, 24 k-points, spin-polarised): 29 to 40 s each on 4 vCPUs (Intel Xeon).", "PBEsol+U single point, 2 runs (28 atoms, spin-polarised): 18 s (128 k-points) and 37 s (100 k-points) on 16 vCPUs.", "PBEsol+U search for the lowest filling of the orbitals (28 atoms, 8 k-points, spin-polarised, light settings): 1.8 min on 4 vCPUs (Intel Xeon).", "PBEsol+U relaxation (28 atoms, 60 k-points, spin-polarised, 6 steps): 28 s on 16 vCPUs (Intel Xeon).", "PBEsol+U single point with band energies, 2 runs (28 atoms, 100 k-points, spin-polarised): 28 s (bands at 26 k-points) and 59 s (bands at 96 k-points) on 16 vCPUs (Intel Xeon).", "PBEsol+U DFPT Γ-point phonons, permittivity and Born charges with their ground state (28 atoms, 64 k-points, further k-points of its own for the field's response, spin-polarised): 13 min on 16 vCPUs (Intel Xeon).", "Together these used 5.1 vCPU-hours."]}}